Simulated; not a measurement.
{"formula": "Co(NH3)2Cl2", "space_group": "C2/m", "property": "magnetic ground state among collinear orders", "method": {"name": "r²SCAN+U+rVV10 (U = 2.3 eV on Co)", "program": "dft", "known_error": "On oxides and halides with a U in our tests, it told rightly whether a magnet has a net moment or is an antiferromagnet in 158 of 184, missed measured ordered moments by 0.3 μB on average, and gave an order to 10 of 11 that really have none. Its competing phases and elements may have used one too. Put on one zero, their energies agreed within 0.13 meV per atom in nine of ten, but about one magnetic run in fifty ended in another state."}, "notes": ["The moments are spins alone, and a site's is that within a sphere whose radius is about 0.4 of its atom's shortest bond.", "In our tests on oxides, the gap in r²SCAN with a U missed measured ones by 0.5 eV on average, and was about as often too wide as too narrow.", "With a U, an order of the d orbitals can distort a crystal far more than it really does."], "caution": "Some of these results are doubtful; see the notes after them.", "structure": {"cell": {"a": 11.181, "b": 7.393, "c": 7.931, "beta": 134.55}, "sites": [["Co", "4i", 0.2461, 0, 0.495], ["N", "4i", 0.2326, 0, 0.22], ["N", "4i", 0.2352, 0, 0.747], ["H", "4i", 0.3471, 0, 0.276], ["H", "4i", 0.3502, 0, 0.9168], ["H", "8j", 0.1691, 0.1094, 0.1118], ["H", "8j", 0.1721, 0.1094, 0.7304], ["Cl", "8j", 0.0342, 0.259, 0.2827]], "relaxed_in": "r²SCAN+U+rVV10 (U = 2.3 eV on Co)", "starting_structure": "a measured one, of the deuterated compound, from the Crystallography Open Database"}, "values": {"magnetic_order": "antiferromagnetic", "kind_of_order_is_decided_in_this_method": true, "net_moment_μB_per_formula_unit": 0.0, "site_moments_μB": {"Co": [2.58, -2.58], "Cl": [0.07, -0.07]}, "list_of_orders": [{"order": "the ground state's order (spins opposed in none of the Co–Co pairs at 3.70 Å, all at 5.56 Å and all at 5.60 Å)", "energy_meV_per_magnetic_atom": -2.4}, {"order": "spins opposed in none of the Co–Co pairs at 3.70 Å, none at 5.56 Å and all at 5.60 Å", "energy_meV_per_magnetic_atom": -1.4}, {"order": "spins opposed in none of the Co–Co pairs at 3.70 Å, all at 5.56 Å and none at 5.60 Å", "energy_meV_per_magnetic_atom": -1.3}, {"order": "spins opposed in half of the Co–Co pairs at 3.70 Å, none at 5.56 Å and all at 5.60 Å", "energy_meV_per_magnetic_atom": -0.6}, {"order": "parallel spins", "energy_meV_per_magnetic_atom": 0}, {"order": "spins opposed in all of the Co–Co pairs at 3.70 Å, none at 5.56 Å and none at 5.60 Å", "energy_meV_per_magnetic_atom": 0.1}]}, "ground_state": {"method": "r²SCAN+U+rVV10", "program": "dft", "energy_above_hull_meV_per_atom": 0}, "notes_on_the_results": {"notes": ["By their coarse meshes of k-points, the list's energies can be several meV off.", "The crystal's structure is within 0.1 Å of space group Imma.", "The crystal's relaxation began in space group Imma with 22 atoms in the primitive cell, and didn't keep that symmetry.", "The lowest calculated mixture of competing phases rests on the fitted energy of Co, with which that metal's compounds are usually off by 0.1 eV for each of its atoms, and seldom by over 0.3. Alloys and other metal-rich compounds of Co are left out in r²SCAN+U+rVV10, and one of them might lower the mixture.", "Spins are parallel out to 3.70 Å, and opposed in all of the Co–Co pairs at 5.56 Å and in all at 5.60 Å. The spins form alternating (100) layers, 4.0 Å apart.", "This is the lowest state found from 13 collinear starts. The list's distances and energies, per Co, are from rougher runs with fewer k-points, on the structure relaxed from parallel spins. With the full k-points, and relaxed only where that promised a gain, this state lies 2.4 meV per Co below parallel spins. Relaxing this order promised next to no gain, so its structure is the one to which the parallel start relaxed. The list leaves out further states, from −0.5 up.", "The electrons with a U may settle in several states, and this is the lowest that a search found in this cell. The orbitals with a U have less symmetry than the starting structure, and the atoms were free to follow. A run that starts from free atoms' orbitals, with high parallel spins, ends instead in another insulating state. Before DFT's relaxation, which may have begun from a structure that a learned potential had relaxed, that lies 3 meV per atom above the lowest state that a search of the orbitals finds."]}}